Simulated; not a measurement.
{"formula": "Ga3AlN4", "space_group": "Cm", "property": "band gap", "method": {"name": "HSE06, without phonons or spin–orbit coupling, but for the values that name the coupling", "program": "dft", "known_error": "In our tests on 150 semiconductors to which it gave 1 to 4 eV, HSE06 missed the measured gap by 0.3 eV on average, and was up to about 1 eV too narrow in ionic ones."}, "structure": {"cell": {"a": 11.647, "b": 3.164, "c": 5.477, "beta": 118.05}, "sites": [["Ga", "2a", 0, 0, 0], ["Ga", "2a", 0.2487, 0, 0.5817], ["Ga", "2a", 0.498, 0, 0.4964], ["Al", "2a", 0.7482, 0, 0.0808], ["N", "2a", 0.1908, 0, 0.1837], ["N", "2a", 0.4379, 0, 0.7712], ["N", "2a", 0.6879, 0, 0.6937], ["N", "2a", 0.9332, 0, 0.2651]], "relaxed_in": "r²SCAN", "starting_structure": "an ordered model of a disordered alloy, made by putting other elements into a structure from the Materials Project or the Crystallography Open Database and relaxing it with the learned potential PET-OMat"}, "values": {"band_gap_eV": 3.73, "gap_type": "direct", "valence_top_at": "Γ", "conduction_bottom_at": "Γ", "least_direct_gap_eV": 3.73, "band_gap_with_spin_orbit_eV": 3.73}, "measured": ["Measured on AlGa3N4 (alloy, P63mc): band gap 3.95 eV (film, 106 nm, 300 K, spectroscopic ellipsometry).", "Measured on Al0.25Ga0.75N (alloy, amorphous): optical gap 4.1 eV (film, from transmission cutoff near 300 nm, UV-visible transmission).", "Measured on Al0.25Ga0.75N (alloy): optical gap 4.2 eV (film, nanostructure, 10 K, approximate absorption edge, waveguide layer in GaN quantum dot heterostructure, photoluminescence excitation)."], "ground_state": {"method": "r²SCAN", "program": "dft", "energy_above_hull_meV_per_atom": 4, "band_gap_eV": 2.9, "magnetic_order": "none"}, "notes_on_the_results": {"notes": ["Spin–orbit coupling doesn't change the gap in r²SCAN on this structure, and so is taken not to change HSE06's."]}, "run_times": {"this_property": ["HSE06 single point with band energies (8 atoms, 135 k-points, bands at 1 k-point): 18 s on 16 vCPUs (AMD EPYC).", "r²SCAN+SOC single point with band energies (8 atoms, 120 k-points, with a search for the band edges over many further k-points): 13 s on 16 vCPUs (AMD EPYC).", "Together these used 8.3 vCPU-minutes.", "Of these, the runs added for a study of the band edges with spin–orbit coupling (methods run: r²SCAN+SOC) used 3.5 vCPU-minutes.", "A calculation may also rest on runs that weren't added for it."]}}